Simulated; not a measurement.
{"material": "HfNi₂Ga on InGaAs₂(001)", "family": "metallic compounds on III–V and II–VI semiconductors", "design": {"semiconductor": "InGaAs2", "face": "(001)", "contact": "HfNi2Ga"}, "name": "HfNi₂Ga on InGaAs₂(001)", "semiconductor": "InGaAs2", "semiconductor_face": "(001)", "contact": "HfNi2Ga", "contact_structure": "relaxed from COD 1523077", "contact_space_group": "Fm-3m", "spin": "none, so any magnetic order is left out", "terminating_element": null, "segregated_element": null, "method": "Periodic cells of alternating semiconductor and contact, each with two interfaces and its own orientation of the contact, which takes the strain. The learned potential PET-MAD chose each cell's endings and arrangement. Our DFT code then relaxed all but the semiconductor's middle in r²SCAN (PAW, 480 eV). A barrier joins r²SCAN's Fermi level to the bulk's HSE06 band edges through the electrostatic potential in that middle, with spin–orbit coupling in the valence edge. It and the interface energy are means of the cell's two interfaces. The interface energy is against the bulk semiconductor and the strained contact, whose strain energy is the learned potential's, at the chemical potentials given, which are in the middle of any range that is left free, and against the pure element for any added atoms. That with no reservoir has each cell at the potentials that favour it least, of those that the two crystals allow with the difference between the two mixed elements held as given. A relaxation has settled once its forces are under 0.12 eV/Å and the next step promises under 0.03 eV, or once they are under 0.35 eV/Å and two steps have gained under 0.03 eV.", "check_against_measurements": {"summary": "This method failed its comparison with measurements on such contacts. Against 47 published barriers of cleanly laid contacts on III–V crystals, nearly all pure metals and two on an antimony-covered face, it was 0.30 eV off (root mean square), and 0.19 eV too low on average. The difference between two contacts on one crystal was 0.22 eV off, which is worse than the 0.17 eV of predicting none, though the difference between two semiconductors under one metal did beat that. These compounds, the ordered alloys and interface energies are unchecked. So these values are this method's, and aren't known to be a real contact's.", "properties": {}}, "notes": ["arsenic's chemical potential is against its layers as r²SCAN relaxed them, which lie much further apart than in grey arsenic", "every interface is clean and at 0 K; the search lets the outer 3 to 4 Å of each crystal mix, which for a reactive metal can take up most or all of the contact, as that may be only 11 Å thick", "the search is short and can miss the lowest arrangement, and the barriers have no image lowering or band bending", "the k-mesh is shifted to leave out the zone's centre, so states at a band's very edge aren't sampled; a negative barrier means that the Fermi level lies in the band, and its size is rough", "VASP supplied the band edges' small steps from the k-mesh to the true extrema, and the spin–orbit shift", "the two mixed elements' chemical potentials differ as the energies of formation of InAs and GaAs do, or as nearly as the contact allows", "InGaAs₂ is an ordered crystal, which stands for the alloy with equal parts"], "caution": "Some of these results are doubtful; see the notes after them.", "electron_barrier_eV": -0.23, "hole_barrier_eV": 0.74, "hse06_band_gap_eV": 0.52, "interface_energy_J_per_m2": 0.59, "interface_energy_with_no_reservoir_J_per_m2": 1.25, "values_are": "means over the cells", "cells_without_a_result": 0, "barrier_standard_error_eV": 0.1, "barrier_standard_error_is": "from the 0.14 eV by which such a contact's cells usually scatter", "chemical_potentials_against_the_elements_eV": {"In": -0.36, "Ga": -0.49, "As": -0.36, "Hf": -0.86, "Ni": -0.43}, "cells": [{"contact_face": "(100)", "contact_strains_percent": [-2.5, -2.5], "area_angstrom2": 69.0, "formula": "As36Ga36Hf21In16Ni32", "electron_barrier_eV": -0.19, "hole_barrier_eV": 0.71, "interface_energy_J_per_m2": 0.48, "rough_electron_barriers_at_the_semiconductors_upper_and_lower_faces_from_the_field_in_its_middle_eV": [-0.31, -0.07], "k_mesh": [4, 4, 1], "largest_force_eV_per_angstrom": 0.082, "relaxation_settled": true, "thickest_mixed_layer_angstrom": 0.1, "contact_atoms": 73, "contact_atoms_over_3.6_angstrom_from_the_semiconductors": 56, "structure_from_the_learned_potential": {"lattice_angstrom": [[8.308, 0.0, 0.0], [0.0, 8.308, 0.0], [-2.069, -2.675, 40.579]], "species": ["Hf", "Hf", "Hf", "Hf", "Ga", "Ga", "Ga", "Ga", "Ni", "Ni", "Ni", "Ni", "Ni", "Ni", "Ni", "Ni", "Ga", "Ga", "Ga", "Ga", "Hf", "Hf", "Hf", "Hf", "As", "As", "As", "As", "In", "In", "In", "In", "As", "As", "As", "As", "Ga", "Ga", "Ga", "Ga", "As", "As", "As", "As", "In", "In", "In", "In", "As", "As", "As", "As", "Ga", "Ga", "Ga", "Ga", "As", "As", "As", "As", "In", "In", "In", "In", "As", "As", "As", "As", "Ga", "Ga", "Ga", "Ga", "As", "As", "As", "As", "In", "In", "In", "In", "As", "As", "As", "As", "Ga", "Ga", "Ga", "Ga", "Hf", "As", "As", "As", "As", "Hf", "Hf", "Hf", "Hf", "Ga", "Ga", "Ga", "Ga", "Ni", "Ni", "Ni", "Ni", "Ni", "Ni", "Ni", "Ni", "Ga", "Ga", "Hf", "Hf", "Ga", "Ga", "Hf", "Hf", "Ni", "Ni", "Ni", "Ni", "Ni", "Ni", "Ni", "Ni", "Ga", "Ga", "Ga", "Ga", "Hf", "Hf", "Hf", "Hf", "Ni", "Ni", "Ni", "Ni", "Ni", "Ni", "Ni", "Ni"], "cartesian_positions_angstrom": [[6.231, 6.822, -17.091], [2.078, 6.82, -17.093], [2.078, 2.672, -17.093], [6.231, 2.671, -17.092], [8.312, 0.594, -17.024], [4.154, 4.749, -17.032], [4.155, 0.594, -17.023], [8.31, 4.749, -17.03], [6.233, 0.559, -15.557], [2.079, 0.559, -15.558], [2.076, 4.713, -15.556], [6.23, 4.713, -15.557], [8.312, 6.845, -15.384], [8.311, 2.692, -15.385], [4.156, 6.844, -15.383], [4.155, 2.691, -15.384], [6.234, 6.776, -14.139], [2.079, 6.777, -14.138], [2.078, 2.62, -14.139], [6.233, 2.62, -14.14], [4.154, 0.53, -13.732], [8.307, 4.685, -13.735], [4.154, 4.685, -13.735], [8.308, 0.531, -13.732], [2.076, 0.057, -11.97], [6.229, 4.211, -11.972], [6.23, 0.056, -11.969], [2.075, 4.213, -11.973], [2.079, 2.183, -10.255], [6.233, 6.334, -10.253], [2.079, 6.336, -10.254], [6.233, 2.182, -10.255], [4.156, 2.071, -8.666], [8.31, 6.225, -8.664], [4.156, 6.225, -8.664], [8.31, 2.071, -8.666], [0.003, -0.007, -7.287], [8.311, 4.146, -7.287], [4.157, -0.007, -7.287], [4.157, 4.146, -7.287], [6.235, 8.308, -5.928], [6.235, 4.154, -5.927], [2.081, -0.0, -5.928], [2.081, 4.154, -5.927], [6.231, 6.231, -4.323], [6.231, 2.077, -4.323], [2.077, 6.231, -4.323], [2.077, 2.077, -4.323], [0.0, 6.231, -2.726], [8.308, 2.077, -2.726], [4.154, 6.231, -2.726], [4.154, 2.077, -2.726], [0.0, 0.0, -1.363], [8.308, 4.154, -1.363], [4.154, 0.0, -1.363], [4.154, 4.154, -1.363], [6.231, 8.308, 0.0], [6.231, 4.154, 0.0], [2.077, 0.0, 0.0], [2.077, 4.154, 0.0], [6.231, 6.231, 1.597], [6.231, 2.077, 1.597], [2.077, 6.231, 1.597], [2.077, 2.077, 1.597], [0.0, 6.231, 3.195], [8.308, 2.077, 3.195], [4.154, 6.231, 3.195], [4.154, 2.077, 3.195], [0.0, 0.0, 4.557], [8.308, 4.154, 4.557], [4.154, 0.0, 4.557], [4.154, 4.154, 4.557], [6.229, 8.295, 5.938], [6.228, 4.157, 5.938], [2.08, -0.013, 5.938], [2.08, 4.156, 5.939], [2.173, 2.071, 7.507], [6.126, 2.072, 7.505], [6.199, 6.226, 7.542], [2.101, 6.226, 7.543], [-0.006, 2.061, 9.009], [-0.004, 6.216, 9.146], [4.151, 6.22, 9.169], [4.151, 2.067, 9.228], [-0.002, 3.952, 10.473], [-0.001, 0.179, 10.485], [4.153, 8.257, 10.559], [4.153, 4.181, 10.562], [0.002, 6.218, 11.941], [2.085, 4.17, 12.051], [6.216, 4.174, 12.055], [6.209, 8.262, 12.058], [2.092, 8.261, 12.054], [2.116, 2.061, 13.92], [6.214, 2.063, 13.922], [2.18, 6.215, 14.061], [6.15, 6.217, 14.067], [0.011, 4.237, 14.3], [0.01, 8.202, 14.301], [4.166, 8.277, 14.324], [4.165, 4.165, 14.324], [0.016, 2.064, 15.438], [4.169, 2.066, 15.56], [0.019, 6.22, 15.792], [4.165, 6.222, 15.766], [2.077, 4.101, 15.772], [2.078, 0.017, 15.774], [6.255, 0.021, 15.776], [6.256, 4.098, 15.774], [2.086, 2.063, 17.249], [6.247, 2.063, 17.253], [0.013, 0.044, 17.296], [0.014, 4.084, 17.295], [6.252, 6.218, 17.266], [2.084, 6.217, 17.269], [4.166, 0.028, 17.318], [4.166, 4.102, 17.316], [6.255, 8.315, 18.818], [6.255, 4.136, 18.817], [2.081, 8.32, 18.82], [2.082, 4.131, 18.82], [4.159, 2.066, 18.885], [4.169, 6.218, 18.777], [0.011, 2.065, 18.914], [0.011, 6.218, 18.791], [0.011, 8.285, 20.402], [0.011, 4.158, 20.402], [4.166, 8.287, 20.398], [4.166, 4.156, 20.398], [2.094, 6.224, 20.384], [2.094, 2.07, 20.424], [6.238, 6.224, 20.387], [6.234, 2.07, 20.418], [4.168, 6.225, 21.985], [4.168, 2.072, 21.984], [0.016, 6.225, 21.977], [0.008, 2.071, 21.968], [2.086, 8.28, 21.972], [2.086, 4.169, 21.971], [6.237, 8.284, 21.972], [6.237, 4.165, 21.973]]}, "structure_relaxed_in_r2scan": {"lattice_angstrom": [[8.308, 0.0, 0.0], [0.0, 8.308, 0.0], [-2.069, -2.653, 40.618]], "species": ["Hf", "Hf", "Hf", "Hf", "Ga", "Ga", "Ga", "Ga", "Ni", "Ni", "Ni", "Ni", "Ni", "Ni", "Ni", "Ni", "Ga", "Ga", "Ga", "Ga", "Hf", "Hf", "Hf", "Hf", "As", "As", "As", "As", "In", "In", "In", "In", "As", "As", "As", "As", "Ga", "Ga", "Ga", "Ga", "As", "As", "As", "As", "In", "In", "In", "In", "As", "As", "As", "As", "Ga", "Ga", "Ga", "Ga", "As", "As", "As", "As", "In", "In", "In", "In", "As", "As", "As", "As", "Ga", "Ga", "Ga", "Ga", "As", "As", "As", "As", "In", "In", "In", "In", "As", "As", "As", "As", "Ga", "Ga", "Ga", "Ga", "Hf", "As", "As", "As", "As", "Hf", "Hf", "Hf", "Hf", "Ga", "Ga", "Ga", "Ga", "Ni", "Ni", "Ni", "Ni", "Ni", "Ni", "Ni", "Ni", "Ga", "Ga", "Hf", "Hf", "Ga", "Ga", "Hf", "Hf", "Ni", "Ni", "Ni", "Ni", "Ni", "Ni", "Ni", "Ni", "Ga", "Ga", "Ga", "Ga", "Hf", "Hf", "Hf", "Hf", "Ni", "Ni", "Ni", "Ni", "Ni", "Ni", "Ni", "Ni"], "cartesian_positions_angstrom": [[6.232, 6.771, -17.102], [2.079, 6.771, -17.095], [2.078, 2.61, -17.098], [6.232, 2.612, -17.101], [8.311, 0.548, -17.036], [4.153, 4.703, -17.038], [4.155, 0.548, -17.036], [8.311, 4.703, -17.037], [6.232, 0.51, -15.588], [2.078, 0.509, -15.587], [2.077, 4.662, -15.598], [6.23, 4.663, -15.603], [8.311, 6.77, -15.393], [8.31, 2.606, -15.394], [4.155, 6.769, -15.392], [4.156, 2.605, -15.394], [6.233, 6.729, -14.173], [2.079, 6.728, -14.17], [2.078, 2.58, -14.171], [6.233, 2.581, -14.176], [4.156, 0.488, -13.774], [8.307, 4.644, -13.782], [4.158, 4.644, -13.782], [8.309, 0.488, -13.774], [2.078, 0.108, -11.984], [6.232, 4.266, -11.988], [6.232, 0.109, -11.983], [2.078, 4.266, -11.989], [2.078, 2.223, -10.276], [6.232, 6.375, -10.273], [2.078, 6.375, -10.272], [6.232, 2.222, -10.277], [4.155, 2.091, -8.662], [8.309, 6.243, -8.66], [4.155, 6.243, -8.66], [8.309, 2.091, -8.662], [0.001, 0.009, -7.294], [8.309, 4.162, -7.292], [4.155, 0.009, -7.294], [4.155, 4.162, -7.292], [6.232, 8.314, -5.922], [6.232, 4.159, -5.921], [2.078, 0.005, -5.922], [2.078, 4.159, -5.921], [6.231, 6.231, -4.323], [6.231, 2.077, -4.323], [2.077, 6.231, -4.323], [2.077, 2.077, -4.323], [0.0, 6.231, -2.726], [8.308, 2.077, -2.726], [4.154, 6.231, -2.726], [4.154, 2.077, -2.726], [0.0, 0.0, -1.363], [8.308, 4.154, -1.363], [4.154, 0.0, -1.363], [4.154, 4.154, -1.363], [6.231, 8.308, 0.0], [6.231, 4.154, 0.0], [2.077, 0.0, 0.0], [2.077, 4.154, 0.0], [6.231, 6.231, 1.597], [6.231, 2.077, 1.597], [2.077, 6.231, 1.597], [2.077, 2.077, 1.597], [0.0, 6.231, 3.195], [8.308, 2.077, 3.195], [4.154, 6.231, 3.195], [4.154, 2.077, 3.195], [0.0, 0.0, 4.557], [8.308, 4.154, 4.557], [4.154, 0.0, 4.557], [4.154, 4.154, 4.557], [6.228, 8.294, 5.927], [6.228, 4.161, 5.928], [2.08, -0.014, 5.927], [2.08, 4.161, 5.927], [2.177, 2.073, 7.502], [6.132, 2.073, 7.502], [6.203, 6.227, 7.547], [2.107, 6.227, 7.546], [0.0, 2.066, 9.003], [0.001, 6.222, 9.117], [4.155, 6.223, 9.166], [4.155, 2.069, 9.211], [0.002, 3.974, 10.452], [0.002, 0.159, 10.453], [4.158, 8.265, 10.569], [4.158, 4.18, 10.57], [0.004, 6.219, 11.946], [2.081, 4.186, 12.077], [6.232, 4.187, 12.078], [6.232, 8.255, 12.08], [2.081, 8.256, 12.079], [2.085, 2.067, 13.94], [6.242, 2.068, 13.942], [2.173, 6.221, 14.07], [6.156, 6.221, 14.075], [0.008, 4.213, 14.372], [0.008, 8.248, 14.37], [4.165, 8.282, 14.37], [4.165, 4.162, 14.372], [0.012, 2.078, 15.521], [4.163, 2.069, 15.557], [0.016, 6.237, 15.712], [4.163, 6.224, 15.759], [2.08, 4.075, 15.776], [2.078, 0.057, 15.78], [6.249, 0.059, 15.782], [6.247, 4.074, 15.779], [2.088, 2.068, 17.272], [6.24, 2.068, 17.274], [0.011, 0.029, 17.299], [0.011, 4.119, 17.294], [6.246, 6.222, 17.252], [2.085, 6.222, 17.254], [4.164, 0.028, 17.314], [4.164, 4.115, 17.318], [6.248, 8.305, 18.816], [6.254, 4.132, 18.814], [2.081, 8.305, 18.817], [2.075, 4.131, 18.817], [4.162, 2.078, 18.909], [4.165, 6.232, 18.811], [0.01, 2.082, 18.91], [0.011, 6.233, 18.822], [0.01, 8.285, 20.415], [0.01, 4.146, 20.417], [4.164, 8.283, 20.413], [4.164, 4.147, 20.414], [2.092, 6.22, 20.398], [2.089, 2.067, 20.436], [6.238, 6.22, 20.398], [6.238, 2.067, 20.434], [4.166, 6.19, 22.02], [4.164, 2.033, 22.027], [0.011, 6.184, 22.011], [0.009, 2.033, 22.024], [2.084, 8.287, 21.962], [2.084, 4.17, 21.962], [6.242, 8.288, 21.961], [6.243, 4.17, 21.963]]}}, {"contact_face": "(100)", "contact_strains_percent": [-2.5, -2.5], "area_angstrom2": 86.3, "formula": "As46Ga45Hf25In20Ni40", "electron_barrier_eV": -0.26, "hole_barrier_eV": 0.78, "interface_energy_J_per_m2": 0.7, "rough_electron_barriers_at_the_semiconductors_upper_and_lower_faces_from_the_field_in_its_middle_eV": [-0.18, -0.34], "k_mesh": [4, 4, 1], "largest_force_eV_per_angstrom": 0.057, "relaxation_settled": true, "thickest_mixed_layer_angstrom": 0.0, "contact_atoms": 90, "contact_atoms_over_3.6_angstrom_from_the_semiconductors": 71, "structure_from_the_learned_potential": {"lattice_angstrom": [[4.154, 8.308, 0.0], [-8.308, 4.154, 0.0], [-2.462, 3.315, 40.61]], "species": ["Hf", "Ga", "Ga", "Ga", "Ga", "Ga", "Hf", "Hf", "Hf", "Hf", "Ni", "Ni", "Ni", "Ni", "Ni", "Ni", "Ni", "Ni", "Ni", "Ni", "Ga", "Hf", "Ga", "Ga", "Ga", "Ga", "Hf", "Hf", "Hf", "Hf", "As", "As", "As", "As", "As", "As", "In", "In", "In", "In", "In", "As", "As", "As", "As", "As", "Ga", "Ga", "Ga", "Ga", "Ga", "As", "As", "As", "As", "As", "In", "In", "In", "In", "In", "As", "As", "As", "As", "As", "Ga", "Ga", "Ga", "Ga", "Ga", "As", "As", "As", "As", "As", "In", "In", "In", "In", "In", "As", "As", "As", "As", "As", "Ga", "Ga", "Ga", "Ga", "Ga", "As", "As", "As", "As", "As", "In", "In", "In", "In", "In", "As", "As", "As", "As", "As", "Ga", "Ga", "Ga", "Ga", "Ga", "As", "As", "As", "As", "As", "Hf", "Hf", "Hf", "Hf", "Ga", "Ga", "Ga", "Ga", "Ga", "Hf", "Ni", "Ni", "Ni", "Ni", "Ni", "Ni", "Ni", "Ni", "Ni", "Ni", "Hf", "Hf", "Hf", "Hf", "Ga", "Ga", "Ga", "Ga", "Hf", "Ga", "Ni", "Ni", "Ni", "Ni", "Ni", "Ni", "Ni", "Ni", "Ni", "Ni", "Ga", "Ga", "Ga", "Ga", "Ga", "Hf", "Hf", "Hf", "Hf", "Hf", "Ni", "Ni", "Ni", "Ni", "Ni", "Ni", "Ni", "Ni", "Ni", "Ni"], "cartesian_positions_angstrom": [[-4.17, 6.221, -17.396], [-4.667, 3.354, -17.282], [2.036, 8.316, -17.342], [-1.25, 5.742, -17.273], [1.262, 2.515, -17.243], [-3.708, 9.12, -17.256], [-0.781, 8.686, -17.269], [-1.594, 2.82, -17.227], [1.685, 5.493, -17.171], [-3.472, 12.022, -17.155], [-2.496, 7.381, -15.772], [-2.924, 4.535, -15.777], [-3.488, 1.921, -15.762], [-5.389, 7.869, -15.734], [-5.851, 4.985, -15.742], [-2.083, 10.394, -15.615], [0.043, 4.117, -15.55], [0.101, 6.785, -15.509], [-4.768, 10.494, -15.407], [-0.103, 1.444, -15.441], [-0.852, 8.714, -14.456], [1.999, 8.323, -14.446], [-4.169, 6.146, -14.438], [-1.631, 2.89, -14.312], [-3.314, 12.011, -14.239], [1.631, 5.382, -14.242], [-3.76, 8.812, -13.886], [-1.502, 5.771, -13.892], [-4.454, 3.381, -13.84], [-6.811, 6.628, -13.848], [0.138, 9.345, -12.275], [-6.331, 4.161, -12.021], [-5.82, 8.46, -12.011], [-2.35, 4.017, -12.022], [-2.026, 8.165, -11.888], [2.341, 8.366, -11.806], [-6.219, 6.284, -10.37], [2.046, 6.234, -10.258], [-2.07, 6.073, -10.25], [-2.17, 10.446, -10.237], [-1.977, 2.179, -10.165], [-4.176, 6.207, -8.721], [-4.168, 2.106, -8.699], [-0.005, 6.204, -8.666], [-4.208, 10.384, -8.633], [0.101, 2.12, -8.643], [-4.171, 4.145, -7.289], [-4.146, 8.295, -7.296], [0.01, 0.008, -7.278], [0.029, 4.165, -7.248], [-0.013, 8.332, -7.315], [-6.231, 4.155, -5.927], [2.104, 4.152, -5.921], [2.068, 8.316, -5.953], [-2.079, 4.154, -5.943], [-2.074, 8.301, -5.945], [-2.077, 10.385, -4.323], [-6.231, 6.231, -4.323], [2.077, 6.231, -4.323], [-2.077, 2.077, -4.323], [-2.077, 6.231, -4.323], [-4.154, 2.077, -2.726], [-4.154, 6.231, -2.726], [-4.154, 10.385, -2.726], [0.0, 2.077, -2.726], [0.0, 6.231, -2.726], [-4.154, 4.154, -1.363], [-4.154, 8.308, -1.363], [0.0, 0.0, -1.363], [0.0, 4.154, -1.363], [0.0, 8.308, -1.363], [-6.231, 4.154, 0.0], [2.077, 4.154, 0.0], [2.077, 8.308, 0.0], [-2.077, 4.154, 0.0], [-2.077, 8.308, 0.0], [-2.077, 10.385, 1.597], [-6.231, 6.231, 1.597], [2.077, 6.231, 1.597], [-2.077, 2.077, 1.597], [-2.077, 6.231, 1.597], [-4.154, 2.077, 3.195], [-4.154, 6.231, 3.195], [-4.154, 10.385, 3.195], [0.0, 2.077, 3.195], [0.0, 6.231, 3.195], [-4.154, 4.154, 4.557], [-4.154, 8.308, 4.557], [0.0, 0.0, 4.557], [0.0, 4.154, 4.557], [0.0, 8.308, 4.557], [-6.224, 4.165, 5.93], [2.087, 4.141, 5.928], [2.077, 8.302, 5.951], [-2.086, 4.158, 5.929], [-2.083, 8.287, 5.929], [-2.08, 10.379, 7.476], [-2.092, 2.095, 7.521], [2.084, 6.202, 7.523], [-2.09, 6.218, 7.536], [-6.224, 6.236, 7.536], [-0.0, 6.222, 9.112], [-0.006, 2.066, 9.11], [-4.118, 10.387, 9.118], [-0.041, 10.36, 9.116], [-4.157, 6.222, 9.209], [-0.005, 4.142, 10.454], [4.044, 8.299, 10.472], [0.106, 8.295, 10.475], [-4.246, 4.095, 10.492], [-4.075, 8.344, 10.497], [2.078, 8.297, 11.893], [-2.152, 4.047, 11.885], [-6.168, 8.368, 11.883], [-1.884, 7.957, 11.92], [-6.429, 4.473, 11.922], [-3.738, 8.844, 13.725], [-4.563, 3.605, 13.72], [-1.55, 5.839, 13.731], [-6.764, 6.592, 13.741], [1.671, 5.42, 14.078], [-1.666, 2.866, 14.088], [-3.296, 11.998, 14.157], [-0.858, 8.755, 14.153], [-4.155, 6.223, 14.379], [2.072, 8.298, 14.449], [-3.59, 2.012, 15.317], [-4.712, 10.439, 15.317], [0.08, 6.794, 15.314], [-0.092, 1.484, 15.329], [-0.003, 4.144, 15.395], [-2.071, 10.38, 15.48], [-2.97, 4.534, 15.648], [-5.339, 7.908, 15.643], [-5.805, 4.97, 15.668], [-2.492, 7.453, 15.668], [-1.663, 2.78, 17.009], [1.66, 5.52, 16.988], [-3.451, 12.037, 17.044], [-0.688, 8.712, 17.037], [-1.254, 5.738, 17.102], [1.254, 2.542, 17.094], [-4.62, 3.311, 17.169], [-3.67, 9.121, 17.136], [-4.154, 6.217, 17.312], [2.087, 8.309, 17.294], [0.412, 7.024, 18.708], [-2.09, 10.368, 18.629], [-0.381, 1.259, 18.735], [-2.788, 4.443, 18.634], [-5.52, 8.025, 18.557], [0.016, 4.155, 18.587], [-2.337, 7.524, 18.595], [-5.002, 10.733, 18.719], [0.86, 10.0, 18.772], [-5.977, 4.915, 18.607], [-1.623, 2.881, 20.235], [-4.116, 6.214, 20.238], [1.647, 5.379, 20.258], [-0.825, 8.73, 20.21], [-3.321, 12.031, 20.242], [2.093, 8.263, 20.273], [-4.596, 3.37, 20.224], [-7.016, 6.678, 20.233], [-1.231, 5.798, 20.236], [-3.749, 9.058, 20.211], [0.814, 9.965, 21.699], [-5.802, 5.062, 21.819], [-0.116, 4.066, 21.871], [-2.418, 7.486, 21.852], [-4.883, 10.782, 21.797], [0.342, 7.139, 21.846], [-2.085, 10.316, 21.738], [-0.416, 1.263, 21.832], [-2.857, 4.525, 21.753], [-5.303, 7.78, 21.886]]}, "structure_relaxed_in_r2scan": {"lattice_angstrom": [[4.154, 8.308, 0.0], [-8.308, 4.154, 0.0], [-2.493, 3.339, 40.636]], "species": ["Hf", "Ga", "Ga", "Ga", "Ga", "Ga", "Hf", "Hf", "Hf", "Hf", "Ni", "Ni", "Ni", "Ni", "Ni", "Ni", "Ni", "Ni", "Ni", "Ni", "Ga", "Hf", "Ga", "Ga", "Ga", "Ga", "Hf", "Hf", "Hf", "Hf", "As", "As", "As", "As", "As", "As", "In", "In", "In", "In", "In", "As", "As", "As", "As", "As", "Ga", "Ga", "Ga", "Ga", "Ga", "As", "As", "As", "As", "As", "In", "In", "In", "In", "In", "As", "As", "As", "As", "As", "Ga", "Ga", "Ga", "Ga", "Ga", "As", "As", "As", "As", "As", "In", "In", "In", "In", "In", "As", "As", "As", "As", "As", "Ga", "Ga", "Ga", "Ga", "Ga", "As", "As", "As", "As", "As", "In", "In", "In", "In", "In", "As", "As", "As", "As", "As", "Ga", "Ga", "Ga", "Ga", "Ga", "As", "As", "As", "As", "As", "Hf", "Hf", "Hf", "Hf", "Ga", "Ga", "Ga", "Ga", "Ga", "Hf", "Ni", "Ni", "Ni", "Ni", "Ni", "Ni", "Ni", "Ni", "Ni", "Ni", "Hf", "Hf", "Hf", "Hf", "Ga", "Ga", "Ga", "Ga", "Hf", "Ga", "Ni", "Ni", "Ni", "Ni", "Ni", "Ni", "Ni", "Ni", "Ni", "Ni", "Ga", "Ga", "Ga", "Ga", "Ga", "Hf", "Hf", "Hf", "Hf", "Hf", "Ni", "Ni", "Ni", "Ni", "Ni", "Ni", "Ni", "Ni", "Ni", "Ni"], "cartesian_positions_angstrom": [[-4.152, 6.176, -17.348], [-4.606, 3.331, -17.307], [2.064, 8.307, -17.27], [-1.213, 5.749, -17.322], [1.262, 2.477, -17.256], [-3.709, 9.099, -17.228], [-0.77, 8.712, -17.272], [-1.567, 2.857, -17.24], [1.671, 5.436, -17.208], [-3.421, 12.009, -17.164], [-2.425, 7.326, -15.774], [-2.846, 4.53, -15.745], [-3.437, 1.922, -15.736], [-5.408, 7.86, -15.744], [-5.843, 4.968, -15.733], [-2.038, 10.424, -15.603], [0.018, 4.124, -15.539], [0.155, 6.787, -15.528], [-4.786, 10.497, -15.44], [-0.132, 1.406, -15.48], [-0.837, 8.71, -14.501], [1.981, 8.307, -14.369], [-4.141, 6.151, -14.422], [-1.626, 2.841, -14.299], [-3.336, 12.0, -14.258], [1.646, 5.374, -14.263], [-3.748, 8.807, -13.9], [-1.453, 5.746, -13.886], [-4.451, 3.417, -13.819], [-6.811, 6.608, -13.869], [0.114, 9.314, -12.309], [-6.367, 4.126, -12.019], [-5.799, 8.473, -12.032], [-2.356, 4.024, -11.997], [-2.101, 8.233, -11.801], [2.344, 8.372, -11.728], [-6.224, 6.287, -10.427], [2.003, 6.207, -10.257], [-2.086, 6.086, -10.263], [-2.207, 10.444, -10.218], [-1.986, 2.194, -10.144], [-4.199, 6.212, -8.711], [-4.185, 2.099, -8.682], [-0.036, 6.206, -8.636], [-4.245, 10.39, -8.605], [0.112, 2.123, -8.632], [-4.182, 4.15, -7.298], [-4.158, 8.288, -7.3], [-0.004, 0.017, -7.277], [0.019, 4.162, -7.244], [-0.021, 8.333, -7.31], [-6.239, 4.156, -5.916], [2.093, 4.154, -5.906], [2.06, 8.319, -5.935], [-2.09, 4.156, -5.93], [-2.086, 8.303, -5.933], [-2.077, 10.385, -4.323], [-6.231, 6.231, -4.323], [2.077, 6.231, -4.323], [-2.077, 2.077, -4.323], [-2.077, 6.231, -4.323], [-4.154, 2.077, -2.726], [-4.154, 6.231, -2.726], [-4.154, 10.385, -2.726], [0.0, 2.077, -2.726], [0.0, 6.231, -2.726], [-4.154, 4.154, -1.363], [-4.154, 8.308, -1.363], [0.0, 0.0, -1.363], [0.0, 4.154, -1.363], [0.0, 8.308, -1.363], [-6.231, 4.154, 0.0], [2.077, 4.154, 0.0], [2.077, 8.308, 0.0], [-2.077, 4.154, 0.0], [-2.077, 8.308, 0.0], [-2.077, 10.385, 1.597], [-6.231, 6.231, 1.597], [2.077, 6.231, 1.597], [-2.077, 2.077, 1.597], [-2.077, 6.231, 1.597], [-4.154, 2.077, 3.195], [-4.154, 6.231, 3.195], [-4.154, 10.385, 3.195], [0.0, 2.077, 3.195], [0.0, 6.231, 3.195], [-4.154, 4.154, 4.557], [-4.154, 8.308, 4.557], [0.0, 0.0, 4.557], [0.0, 4.154, 4.557], [0.0, 8.308, 4.557], [-6.225, 4.164, 5.914], [2.087, 4.145, 5.913], [2.077, 8.304, 5.937], [-2.087, 4.156, 5.913], [-2.083, 8.292, 5.914], [-2.076, 10.382, 7.484], [-2.095, 2.095, 7.527], [2.098, 6.204, 7.528], [-2.103, 6.22, 7.53], [-6.201, 6.236, 7.531], [-0.008, 6.222, 9.08], [0.011, 2.07, 9.079], [-4.112, 10.367, 9.115], [-0.038, 10.388, 9.115], [-4.151, 6.224, 9.208], [0.001, 4.144, 10.432], [4.073, 8.302, 10.449], [0.09, 8.298, 10.448], [-4.222, 4.114, 10.542], [-4.078, 8.331, 10.542], [2.081, 8.302, 11.801], [-2.093, 4.038, 11.886], [-6.212, 8.405, 11.878], [-1.874, 7.965, 11.925], [-6.419, 4.473, 11.922], [-3.732, 8.858, 13.731], [-4.561, 3.574, 13.739], [-1.558, 5.869, 13.735], [-6.735, 6.572, 13.727], [1.668, 5.403, 14.097], [-1.661, 2.888, 14.11], [-3.301, 11.988, 14.164], [-0.84, 8.761, 14.174], [-4.147, 6.214, 14.357], [2.086, 8.296, 14.359], [-3.548, 1.964, 15.349], [-4.746, 10.465, 15.326], [0.109, 6.827, 15.298], [-0.094, 1.464, 15.287], [0.015, 4.14, 15.379], [-2.076, 10.373, 15.485], [-2.978, 4.497, 15.661], [-5.321, 7.94, 15.641], [-5.814, 4.939, 15.657], [-2.496, 7.506, 15.66], [-1.611, 2.803, 17.01], [1.642, 5.484, 17.008], [-3.437, 12.022, 17.054], [-0.732, 8.724, 17.072], [-1.244, 5.773, 17.094], [1.259, 2.518, 17.099], [-4.598, 3.309, 17.17], [-3.717, 9.131, 17.183], [-4.158, 6.221, 17.262], [2.079, 8.298, 17.2], [0.445, 7.069, 18.725], [-2.102, 10.394, 18.653], [-0.426, 1.194, 18.747], [-2.764, 4.453, 18.597], [-5.532, 7.994, 18.627], [0.021, 4.151, 18.617], [-2.364, 7.524, 18.638], [-5.048, 10.773, 18.748], [0.907, 9.966, 18.722], [-5.973, 4.917, 18.617], [-1.642, 2.889, 20.238], [-4.132, 6.221, 20.197], [1.643, 5.378, 20.3], [-0.814, 8.741, 20.226], [-3.331, 12.039, 20.274], [2.064, 8.289, 20.326], [-4.561, 3.352, 20.179], [-7.062, 6.648, 20.253], [-1.229, 5.786, 20.224], [-3.738, 9.112, 20.228], [0.788, 10.016, 21.774], [-5.73, 5.021, 21.815], [-0.116, 4.068, 21.876], [-2.43, 7.467, 21.79], [-4.929, 10.805, 21.846], [0.331, 7.088, 21.867], [-2.032, 10.397, 21.748], [-0.459, 1.277, 21.856], [-2.896, 4.528, 21.772], [-5.308, 7.798, 21.828]]}}], "notes_on_the_results": {"notes": ["at electron barriers under 0.17 eV the Fermi level is inside r²SCAN's own conduction band, whose electrons may hold the barrier up", "the search could add or remove atoms at the chemical potentials given, as if from a reservoir, and the interface energy includes what that gained; had the two crystals been their only source, with pure elements left over or the alloy's proportions shifted, the same cells would give 1.25 J/m², or less if those elements reacted in turn", "along (001) this ordered alloy is a stack of pure planes, and the search tried only three of each face's four endings, so which parent compound's layer meets the contact, and a surplus of up to a plane, may come from that limit or from only a slight preference", "the calculated gap is 0.2 to 0.4 eV narrower than the measured one"]}, "run_times": ["structure search with the learned potential PET-MAD, 2 runs (141 to 176 atoms): 581 to 600 s each on 16 vCPUs (Intel Xeon).", "r²SCAN relaxation in our DFT code, 2 runs (141 to 176 atoms): 372 to 1,085 s each on 16 vCPUs (AMD EPYC, Intel Xeon).", "r²SCAN single point in our DFT code (141 atoms): 435 s on 60 vCPUs (AMD EPYC).", "r²SCAN single point in our DFT code (176 atoms): 483 s on 60 vCPUs (Intel Xeon)."]}